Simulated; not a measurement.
{"formula": "NdSe2", "space_group": "P4/nmm", "property": "band gap", "method": {"name": "HSE06, without phonons or spin–orbit coupling", "program": "our DFT code", "known_error": "In our tests HSE06 closed several narrow gaps, of up to 0.3 eV, and an optical one of 0.75 eV. A zero can also be false where the real crystal has a lower symmetry."}, "notes": ["The calculation keeps the crystal's symmetry, so it could miss a gap that needs orbitals or charges to order, or atoms to pair.", "The remaining notes are on the crystal's structure and ground state.", "A real form can lie above another if it is made at high pressure or temperature. DFT can also misrank two forms, as r²SCAN puts rutile above anatase, and hcp Co above bcc.", "Nd is calculated as trivalent, with its 4f electrons held in the core, so their moment and levels are left out. Its PAW file is pslibrary's, regenerated with an added f projector that was set by agreement with VASP."], "caution": "The crystal's structure or ground state is in some doubt; see the notes after the results.", "structure": {"origin_choice": 2, "cell": {"a": 4.164, "c": 8.564}, "sites": [["Nd", "2c", 0.25, 0.25, 0.2735], ["Se", "2a", 0.75, 0.25, 0], ["Se", "2c", 0.25, 0.25, 0.6321]], "relaxed_in": "r²SCAN", "starting_structure": "a calculated one from the Materials Project"}, "values": {"band_gap_eV": 0.0}, "ground_state": {"method": "r²SCAN", "program": "our DFT code", "energy_above_hull_meV_per_atom": 30, "band_gap_eV": 0.0, "magnetic_order_without_4f_moments": "none"}, "notes_on_the_results": {"notes": ["The remaining notes are on the crystal's structure and ground state.", "Another structure of this formula, one from the Materials Project in space group P2_1/c, lies 29 meV per atom below the crystal."]}, "run_times": {"this_property": ["Our DFT code, HSE06 single point with band energies (6 atoms, 128 k-points, bands at 4 k-points): 93 s on 16 vCPUs (AMD EPYC)."]}}